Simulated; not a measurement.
{"material": "amorphous SiO₂", "defect": "O vacancy", "method": "These results are calculated by density functional theory, in the hybrid HSE06 unless a key names another functional. The film is modelled by 6 periodic cells, with no surface, which were chosen from 12 for a low energy, a wide gap and few dangling bonds. First the learned potential PET-MAD-S 1.6 quenched them from the melt at about 80 K/ps, with springs to keep hot anions from pairing. r²SCAN then aged each by keeping whichever of over 100 local disturbances lowered it, and r²SCAN+rVV10 relaxed it to zero stress. Plain r²SCAN then relaxed its atoms once more. Each site is a random O atom of a cell. The film only relaxes about the defect, and isn't melted or annealed with it. The search can move the defect by a bond or more, and to another place at each charge. Our plane-wave PAW DFT code relaxed each charge at fixed volume and spin, first in r²SCAN (500 eV) from distorted starts and from the neighbouring charges' structures, and then in HSE06 (450 eV) from the best of those, at the k-point (¼, ¼, ¼), with Γ too for the band edges. Spin–orbit coupling and zero-point motion are left out. Charged cells have Kumagai and Oba's correction, and vertical levels that of Gake et al., both in our own code, with the film's dielectric constants from perturbation theory in r²SCAN, at Γ in one to three of its cells.", "known_error": "In our tests, mostly on vacancies, H and main-group guests in oxides and nitrides, a site's thermodynamic level in HSE06 moved by 0.05 eV in VASP at the same structures (root mean square), by 0.2 in a cell four times as large, and by 0.2 with 60% more starts, which moved a mean of six sites by 0.1. Most hardly moved, and a few by 1 eV or more. Those starts moved HSE06's vertical levels by 0.4 eV, and formation energies in both HSE06 and r²SCAN by 0.2, apart from two sites in Si₃N₄. Where we compared them, HSE06's gaps of such cells lay from about 1.5 eV under measured ones (SiO₂ and AlN) to about 1 over (Nb₂O₅), so whether a level near an edge is in a real film's gap isn't settled.", "check_against_measurements": "In HSE06, eleven vertical levels in amorphous oxides were 0.9 eV from measured absorption, photoemission and detrapping energies (root mean square), which misses our bar of 0.6, though an absorption also has the attraction that these leave out. The error in a change was 1.2 eV, against 2.1 for predicting none. HSE06's thermodynamic levels in two silicate glasses failed against redox potentials in melts: under 80% of pairs were in order, and changes were worse than predicting none. A melt compensates each charge and these cells don't, and the errors follow the defect's charge, by about 1 eV for each unit.", "warnings": ["Some of these results are doubtful; see the notes after them."], "definitions": "A level is the Fermi level at which two relaxed charges are equal in energy, whatever barrier lies between them. A vertical level keeps the atoms of its first charge, and has no attraction between electron and hole. Each method's edges are its own highest filled and lowest empty levels of the same cell with nothing added. They can be tail states, and they and the film's own traps can lie on the miscoordinated atoms that a fast quench leaves. U is the level at which a charge gains an electron less that at which it loses one. It is given only at sites where every carrier is on or beside the defect, so its mean needn't be the difference of the mean levels. A carrier counts as spread if under about half of it lies in a sphere of 15 atoms' volume. So small a cell can't hold a shallow, hydrogen-like state. A state with no unpaired electron is spin-restricted. Each method has its own state of each charge, which is the lowest that it found, except that one with a spread carrier has to be 0.7 eV lower to count, and one with a carrier trapped elsewhere 0.5 eV. Charges that weren't tried can be lower, as the film itself can trap further carriers. A bond is any contact within 0.45 Å of the covalent radii's sum that no third atom bridges at over 80°. Formation energies have the Fermi level at the method's own valence edge, and exchange atoms with O₂ molecules. They leave out what the glass itself gained, where undoing the defect shows a gain. That as first relaxed is of the vacancy where it was made, with no search.", "charges_tried": ["+2", "+1", "0", "−1", "−2"], "sites": 12, "levels": [{"charges": "+2/+1", "above_valence_edge_in_hse06_ev": {"mean": 3.18, "standard_deviation": 0.58, "sites": 12}, "below_conduction_edge_in_hse06_ev": {"mean": 4.31, "standard_deviation": 0.57, "sites": 12}, "above_valence_edge_by_site_in_hse06_ev": [3.5, 3.41, 3.29, 2.97, 2.01, 2.51, 3.13, 4.11, 2.97, 4.0, 2.89, 3.42], "above_valence_edge_in_r2scan_ev": {"mean": 2.22, "standard_deviation": 0.59, "sites": 12}}, {"charges": "+1/0", "above_valence_edge_in_hse06_ev": {"mean": 1.93, "standard_deviation": 0.52, "sites": 12}, "below_conduction_edge_in_hse06_ev": {"mean": 5.56, "standard_deviation": 0.52, "sites": 12}, "above_valence_edge_by_site_in_hse06_ev": [2.45, 1.83, 1.64, 1.73, 1.38, 1.61, 1.34, 2.31, 1.48, 2.16, 2.2, 3.09], "above_valence_edge_in_r2scan_ev": {"mean": 1.18, "standard_deviation": 0.52, "sites": 12}}, {"charges": "0/−1", "above_valence_edge_in_hse06_ev": {"mean": 7.52, "standard_deviation": 0.28, "sites": 12}, "below_conduction_edge_in_hse06_ev": {"mean": -0.02, "standard_deviation": 0.28, "sites": 12}, "above_valence_edge_by_site_in_hse06_ev": [7.47, 7.61, 7.69, 7.46, 7.65, 7.74, 7.6, 6.97, 7.9, 7.09, 7.27, 7.73], "above_valence_edge_in_r2scan_ev": {"mean": 6.54, "standard_deviation": 0.26, "sites": 12}, "notes_on_hse06": ["At 7 of the 12 sites it lies above the conduction edge, so charge −1 is at best metastable."]}, {"charges": "−1/−2", "above_valence_edge_in_hse06_ev": {"mean": 7.08, "standard_deviation": 0.61, "sites": 12}, "below_conduction_edge_in_hse06_ev": {"mean": 0.41, "standard_deviation": 0.59, "sites": 12}, "above_valence_edge_by_site_in_hse06_ev": [7.67, 6.98, 7.32, 6.52, 7.21, 6.05, 8.23, 7.29, 6.7, 7.33, 7.41, 6.3], "above_valence_edge_in_r2scan_ev": {"mean": 6.24, "standard_deviation": 0.59, "sites": 12}, "notes_on_hse06": ["At 2 of the 12 sites it lies above the conduction edge, so charge −2 is at best metastable.", "At 1 of the 12 sites neither charge is the lowest anywhere in the gap."]}, {"charges": "+2/0", "above_valence_edge_in_hse06_ev": {"mean": 2.56, "standard_deviation": 0.49, "sites": 12}, "below_conduction_edge_in_hse06_ev": {"mean": 4.93, "standard_deviation": 0.48, "sites": 12}, "above_valence_edge_by_site_in_hse06_ev": [2.97, 2.62, 2.47, 2.35, 1.69, 2.06, 2.24, 3.21, 2.23, 3.08, 2.55, 3.25], "above_valence_edge_in_r2scan_ev": {"mean": 1.7, "standard_deviation": 0.49, "sites": 12}}, {"charges": "0/−2", "above_valence_edge_in_hse06_ev": {"mean": 7.3, "standard_deviation": 0.28, "sites": 12}, "below_conduction_edge_in_hse06_ev": {"mean": 0.19, "standard_deviation": 0.27, "sites": 12}, "above_valence_edge_by_site_in_hse06_ev": [7.57, 7.29, 7.5, 6.99, 7.43, 6.9, 7.91, 7.13, 7.3, 7.21, 7.34, 7.02], "above_valence_edge_in_r2scan_ev": {"mean": 6.39, "standard_deviation": 0.27, "sites": 12}, "notes_on_hse06": ["At 3 of the 12 sites it lies above the conduction edge, so charge −2 is at best metastable."]}], "vertical_levels": [{"from_charge": "+2", "to_charge": "+1", "above_valence_edge_in_hse06_ev": {"mean": 5.77, "standard_deviation": 0.45, "sites": 8}, "below_conduction_edge_in_hse06_ev": {"mean": 1.72, "standard_deviation": 0.41, "sites": 8}, "above_valence_edge_by_site_in_hse06_ev": [6.42, null, null, 5.31, 5.36, 5.47, 6.29, null, 6.02, null, 5.37, 5.95], "notes_on_hse06": ["At 4 of the 12 sites there is no value, as a carrier lay away from the defect, the orbital nearest the gap wasn't the defect's, the changed state wasn't found on it, or a calculation failed. The mean leaves such sites out."]}, {"from_charge": "+1", "to_charge": "+2", "above_valence_edge_in_hse06_ev": {"mean": -0.15, "standard_deviation": 0.95, "sites": 12}, "below_conduction_edge_in_hse06_ev": {"mean": 7.64, "standard_deviation": 0.96, "sites": 12}, "above_valence_edge_by_site_in_hse06_ev": [-0.55, 0.64, -1.07, 0.69, -1.23, -1.08, -1.14, 0.67, -1.18, 1.0, 0.68, 0.76], "notes_on_hse06": ["At 6 of the 12 sites it lies within the valence band."]}, {"from_charge": "+1", "to_charge": "0", "above_valence_edge_in_hse06_ev": {"mean": 5.18, "standard_deviation": 1.42, "sites": 12}, "below_conduction_edge_in_hse06_ev": {"mean": 2.31, "standard_deviation": 1.42, "sites": 12}, "above_valence_edge_by_site_in_hse06_ev": [5.19, 6.27, 3.74, 6.39, 3.49, 3.77, 3.59, 6.48, 3.57, 6.56, 6.36, 6.73]}, {"from_charge": "0", "to_charge": "+1", "above_valence_edge_in_hse06_ev": {"mean": -0.11, "standard_deviation": 0.07, "sites": 12}, "below_conduction_edge_in_hse06_ev": {"mean": 7.6, "standard_deviation": 0.07, "sites": 12}, "above_valence_edge_by_site_in_hse06_ev": [0.04, -0.13, 0.02, -0.12, -0.14, -0.09, -0.12, -0.19, -0.1, -0.13, -0.21, -0.08], "notes_on_hse06": ["At 10 of the 12 sites it lies within the valence band."]}, {"from_charge": "−1", "to_charge": "0", "above_valence_edge_in_hse06_ev": {"mean": 5.34, "standard_deviation": 0.8, "sites": 12}, "below_conduction_edge_in_hse06_ev": {"mean": 2.15, "standard_deviation": 0.79, "sites": 12}, "above_valence_edge_by_site_in_hse06_ev": [6.28, 5.8, 5.54, 3.05, 5.55, 5.36, 5.61, 5.15, 5.98, 5.07, 5.44, 5.24]}, {"from_charge": "−1", "to_charge": "−2", "above_valence_edge_in_hse06_ev": {"mean": 8.86, "standard_deviation": 0.53, "sites": 5}, "below_conduction_edge_in_hse06_ev": {"mean": -1.37, "standard_deviation": 0.52, "sites": 5}, "above_valence_edge_by_site_in_hse06_ev": [null, null, null, 7.91, null, 9.07, null, 9.13, null, 9.13, null, 9.04], "notes_on_hse06": ["At 7 of the 12 sites there is no value, as a carrier lay away from the defect, the orbital nearest the gap wasn't the defect's, the changed state wasn't found on it, or a calculation failed. The mean leaves such sites out.", "At 5 of the 12 sites it lies within the conduction band."]}, {"from_charge": "−2", "to_charge": "−1", "above_valence_edge_in_hse06_ev": {"mean": 5.07, "standard_deviation": 0.82, "sites": 12}, "below_conduction_edge_in_hse06_ev": {"mean": 2.43, "standard_deviation": 0.8, "sites": 12}, "above_valence_edge_by_site_in_hse06_ev": [5.55, 4.55, 5.26, 5.25, 4.0, 4.68, 6.78, 5.74, 3.63, 5.32, 5.24, 4.81]}], "u_by_charge_in_hse06_ev": {"+1": {"mean": -1.25, "standard_deviation": 0.52, "sites": 12}, "0": {"mean": 5.58, "standard_deviation": 0.67, "sites": 12}, "−1": {"mean": -0.43, "standard_deviation": 0.76, "sites": 12}}, "neutral_formation_energy_as_first_relaxed_in_hse06_ev": {"mean": 5.45, "standard_deviation": 0.42, "sites": 12}, "neutral_formation_energy_as_first_relaxed_in_r2scan_ev": {"mean": 5.64, "standard_deviation": 0.41, "sites": 12}, "states_in_hse06": [{"charge": "+2", "sites_where_it_is_the_lowest_of_the_charges_tried_somewhere_in_the_gap": 12, "sites_by_unpaired_electrons": {"0": 12}, "formation_energy_in_hse06_ev": {"mean": -0.07, "standard_deviation": 0.85, "sites": 12}, "formation_energy_in_r2scan_ev": {"mean": 1.84, "standard_deviation": 0.87, "sites": 12}}, {"charge": "+1", "sites_by_where_its_carriers_lie": {"on or beside the defect": 12}, "sites_where_it_is_the_lowest_of_the_charges_tried_somewhere_in_the_gap": 0, "sites_by_unpaired_electrons": {"1": 12}, "sites_by_element_with_most_spin": {"Si": 12}, "formation_energy_in_hse06_ev": {"mean": 3.11, "standard_deviation": 0.45, "sites": 12}, "formation_energy_in_r2scan_ev": {"mean": 4.06, "standard_deviation": 0.47, "sites": 12}}, {"charge": "0", "sites_by_where_its_carriers_lie": {"on or beside the defect": 12}, "sites_where_it_is_the_lowest_of_the_charges_tried_somewhere_in_the_gap": 12, "sites_by_unpaired_electrons": {"0": 12}, "formation_energy_in_hse06_ev": {"mean": 5.04, "standard_deviation": 0.31, "sites": 12}, "formation_energy_in_r2scan_ev": {"mean": 5.24, "standard_deviation": 0.3, "sites": 12}}, {"charge": "−1", "sites_by_where_its_carriers_lie": {"on or beside the defect": 12}, "sites_where_it_is_the_lowest_of_the_charges_tried_somewhere_in_the_gap": 4, "sites_by_unpaired_electrons": {"1": 12}, "sites_by_element_with_most_spin": {"Si": 12}, "formation_energy_in_hse06_ev": {"mean": 12.56, "standard_deviation": 0.23, "sites": 12}, "formation_energy_in_r2scan_ev": {"mean": 11.78, "standard_deviation": 0.23, "sites": 12}}, {"charge": "−2", "sites_by_where_its_carriers_lie": {"on or beside the defect": 12}, "sites_where_it_is_the_lowest_of_the_charges_tried_somewhere_in_the_gap": 9, "sites_by_unpaired_electrons": {"0": 12}, "formation_energy_in_hse06_ev": {"mean": 19.64, "standard_deviation": 0.53, "sites": 12}, "formation_energy_in_r2scan_ev": {"mean": 18.02, "standard_deviation": 0.52, "sites": 12}}], "film": {"cells": 6, "atoms_in_a_cell": {"O": 72, "Si": 36}, "atoms_of_all_its_cells_by_number_of_bonds_in_r2scan": {"O": {"2": 432}, "Si": {"4": 216}}, "density_in_r2scan_rvv10_g_per_cm3": 2.26, "static_dielectric_constant_in_r2scan": 3.8, "electronic_dielectric_constant_in_r2scan": 2.14, "gap_in_hse06_ev": 7.49, "gap_in_r2scan_ev": 6.37, "cells_found_to_trap_one_hole_stably_with_nothing_added_in_hse06": "2 of 6", "cells_found_to_trap_one_electron_stably_with_nothing_added_in_hse06": "1 of 6"}, "notes_on_the_results": {"warnings": ["HSE06 often shares a hole between two O in silica, as at five of our six sites of Al there, where spin resonance finds it on one."]}, "run_times": ["a batch of r²SCAN relaxations in our DFT code, 347 runs (107 to 108 atoms): 13 to 1,390 s each on 16 vCPUs (AMD EPYC, Intel Xeon).", "a batch of r²SCAN single points in our DFT code, 6 runs (108 atoms): 9 to 12 s each on 16 vCPUs (AMD EPYC).", "a batch of HSE06 relaxations in our DFT code, 79 runs (2 to 108 atoms): 22 to 561 s each on 16 vCPUs (AMD EPYC, Intel Xeon).", "a batch of HSE06 single points in our DFT code, 18 runs (107 to 108 atoms): 28 to 2,279 s each on 16 vCPUs (AMD EPYC)."]}